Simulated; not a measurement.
{"formula": "Pb3BiV3O12", "space_group": "Cc", "property": "relaxed structure and ground state", "method": {"name": "LDA", "program": "dft", "in_general": "The crystal is relaxed with density functional theory in a plane-wave PAW code, using LDA, the local density approximation, with spin. DFT starts from a learned potential's guess (PET-MAD or PET-OMat) where that lies near the starting structure, and from the starting structure too where the guess goes far. A few collinear magnetic orders are tried wherever a moment survives, and the relaxation keeps the starting symmetry unless such an order lowers it. All this is at 0 K, for perfectly ordered crystals, without zero-point energy, spin–orbit coupling, a Hubbard U or long-range dispersion forces.", "caveats": ["Spin–orbit coupling, which is left out, may narrow this gap. In our tests on 266 insulators with bismuth, pooled over methods from PBE and r²SCAN to hybrids and G₀W₀, it took 0.45 eV off the gap in the median, and up to 1.7.", "Its PAW files were made for PBE, and in tests two programs' LDA formation energies typically differed by 0.01 eV per atom, and by 0.02 in oxides.", "The real crystal is cubic, with Pb and Bi mixed on one site. This is an ordered model of it."]}, "structure": {"cell": {"a": 10.571, "b": 14.939, "c": 9.155, "beta": 125.28}, "sites": [["Pb", "4a", 0, -0.0016, 0], ["Pb", "4a", 0.0783, 0.4255, 0.3502], ["Pb", "4a", 0.0999, 0.2512, 0.6952], ["Bi", "4a", 0.3318, 0.1685, 0.3494], ["V", "4a", 0.2518, 0.3719, 0.1035], ["V", "4a", 0.3116, 0.0631, 0.973], ["V", "4a", 0.4413, 0.3105, 0.7197], ["O", "4a", 0.0543, 0.1159, 0.1988], ["O", "4a", 0.0661, 0.3467, 0.9246], ["O", "4a", 0.1442, 0.0808, 0.7718], ["O", "4a", 0.2487, 0.3282, 0.5716], ["O", "4a", 0.259, 0.4038, 0.2848], ["O", "4a", 0.2794, 0.0773, 0.1353], ["O", "4a", 0.3133, 0.4589, 0.0422], ["O", "4a", 0.3627, 0.2777, 0.1598], ["O", "4a", 0.3814, 0.0433, 0.4939], ["O", "4a", 0.4447, 0.1348, 0.9964], ["O", "4a", 0.4789, 0.2056, 0.678], ["O", "4a", 0.4842, 0.3224, 0.9277]], "relaxed_in": "LDA", "starting_structure": "a calculated one from the Materials Project", "before_relaxation": {"space_group": "Cc", "cell": {"a": 11.003, "b": 15.57, "c": 9.503, "beta": 125.3}, "sites": [["Pb", "4a", 0, 0.0002, 0], ["Pb", "4a", 0.0864, 0.4191, 0.3472], ["Pb", "4a", 0.0964, 0.2487, 0.6815], ["Bi", "4a", 0.3428, 0.1626, 0.3451], ["V", "4a", 0.2538, 0.3735, 0.096], ["V", "4a", 0.3171, 0.0626, 0.9686], ["V", "4a", 0.4443, 0.3114, 0.7163], ["O", "4a", 0.055, 0.116, 0.1949], ["O", "4a", 0.0702, 0.3467, 0.9161], ["O", "4a", 0.1553, 0.0787, 0.7672], ["O", "4a", 0.2532, 0.3279, 0.5711], ["O", "4a", 0.2575, 0.405, 0.2728], ["O", "4a", 0.2792, 0.0784, 0.1244], ["O", "4a", 0.314, 0.4598, 0.0364], ["O", "4a", 0.3662, 0.2824, 0.1552], ["O", "4a", 0.3874, 0.0427, 0.491], ["O", "4a", 0.4486, 0.1339, 0.9962], ["O", "4a", 0.4806, 0.208, 0.675], ["O", "4a", 0.4862, 0.3248, 0.9222]]}}, "values": {"volume_Å3_per_atom": 15.53, "density_g_per_cm3": 6.61, "formation_energy_eV_per_atom": -2.157, "band_gap_eV": 2.45, "least_direct_gap_eV": 2.6, "magnetic_order": "none"}, "notes_on_the_results": {"notes": ["Relaxed Pb₃BiV₃O₁₂: space group Cc, 38 atoms in the primitive cell, 15.53 Å³ per atom, 6.61 g/cm³", "Neighbours: Pb1, Pb2 and Pb3 have 6 O at 2.29 to 2.73 Å. Bi has 6 O (3 at 2.17 to 2.18 and 3 at 2.52 to 2.54 Å). V1, V2 and V3 have 4 O at 1.68 to 1.72 Å [VO₄ tetrahedron, angles 107 to 114°]. O1, O8 and O11 have 1 V at 1.71 Å, 1 Pb at 2.35 to 2.37 Å and 1 Bi at 2.52 to 2.54 Å. O2, O6 and O9 have 1 V at 1.72 Å, 1 Bi at 2.17 to 2.18 Å (V–O–Bi 141 to 142°) and 1 Pb at 2.71 to 2.73 Å. O3, O5 and O10 have 1 V at 1.68 to 1.69 Å and 2 Pb at 2.33 to 2.61 Å. O4, O7 and O12 have 1 V at 1.69 Å and 2 Pb (1 at 2.29 to 2.30 and 1 at 2.67 to 2.69 Å). The shortest Pb–V distance is 3.58 Å, Bi–V 3.58 Å, Pb–Pb 4.00 Å and Pb–Bi 4.00 Å.", "Formation energy: −2.157 eV per atom, from fcc Pb (space group Fm-3m), rhombohedral Bi (space group R-3m), bcc V (space group Im-3m) and O₂ molecules.", "Magnetism: no moments survive from a start with parallel spins.", "Band gap (LDA): 2.45 eV, indirect, from the zone-boundary point k = (1, 0, −0.5) to a point near k = (0.05, 0, 0.39). The least direct gap is 2.60 eV, at a point near k = (0.92, 0.01, −0.53). Spin–orbit coupling, which is left out, may narrow this gap. In our tests on 266 insulators with bismuth, pooled over methods from PBE and r²SCAN to hybrids and G₀W₀, it took 0.45 eV off the gap in the median, and up to 1.7. Here k is in the reciprocal axes of the conventional cell."]}, "run_times": {"this_calculation": ["The learned potential PET-OMat, first guess at the structure, which DFT may not use (38 atoms): 11 s on 4 vCPUs (AMD EPYC).", "LDA single point, 2 runs (38 atoms): 17 s (4×4×4 k-mesh) and 29 s (3×3×3 k-mesh, spin-polarised) on 16 vCPUs (AMD EPYC).", "LDA relaxation (38 atoms, 3×3×3 k-mesh, 7 steps): 21 s on 16 vCPUs (AMD EPYC).", "LDA single point with band energies, 3 runs (38 atoms, 3×3×3 k-mesh): from 32 s (bands at 52 k-points) to 42 s (bands at 40 k-points) on 16 vCPUs, summing to 1.9 min.", "Together these used 48 vCPU-minutes."]}}